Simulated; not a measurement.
{"formula": "Ba2Pd4SnBi3", "space_group": "P-4m2", "property": "electric field gradients and quadrupole couplings", "method": {"name": "r²SCAN+rVV10", "program": "our DFT code", "known_error": "In our tests on 74 crystals, 83 quadrupole couplings of various elements lay typically 10% from the measured ones, and within 25% four times in five, though small ones can be far off."}, "notes": ["The gradients are for atoms at rest. Vzz is the tensor's principal value of largest size. A coupling is the size of eQVzz/h, for the isotope's tabulated quadrupole moment Q (Stone, IAEA, INDC(NDS)-0833, 2021, and for Bi arXiv:2503.19488). A site's number counts its element's sites in the structure's order. The gradients are calculated with harder PAW data than usual, which can change the gradients at elements other than Bi by about a tenth.", "Spin–orbit coupling is left out, which can move the gradients at and beside Sn and Bi. In our tests it moved some heavy elements' by next to nothing, and Bi's in Bi₂Se₃ by over half."], "caution": "Some of these results are doubtful; see the notes after them.", "structure": {"cell": {"a": 4.832, "c": 10.932}, "sites": [["Ba", "2g", 0, 0.5, 0.2438], ["Pd", "1a", 0, 0, 0], ["Pd", "1b", 0.5, 0.5, 0], ["Pd", "2g", 0, 0.5, 0.6223], ["Sn", "1c", 0.5, 0.5, 0.5], ["Bi", "1d", 0, 0, 0.5], ["Bi", "2g", 0, 0.5, 0.8759]], "relaxed_in": "r²SCAN+rVV10", "starting_structure": "a calculated one from the Alexandria database"}, "values": {"sites": {"Ba": {"Vzz_1e21_V_per_m2": -1.65, "asymmetry": 0.36, "isotope": "137Ba", "quadrupole_coupling_size_MHz": 9.39, "highest_NQR_line_MHz": 4.79}, "Pd1": {"Vzz_1e21_V_per_m2": 2.03, "asymmetry": 0.0, "isotope": "105Pd", "quadrupole_coupling_size_MHz": 32.4, "highest_NQR_line_MHz": 9.72}, "Pd2": {"Vzz_1e21_V_per_m2": 1.66, "asymmetry": 0.0, "isotope": "105Pd", "quadrupole_coupling_size_MHz": 26.5, "highest_NQR_line_MHz": 7.95}, "Pd3": {"Vzz_1e21_V_per_m2": null}, "Sn": {"Vzz_1e21_V_per_m2": -15.6, "asymmetry": 0.0}, "Bi1": {"Vzz_1e21_V_per_m2": -43.0, "asymmetry": 0.0, "Vzz_axis": "along c", "isotope": "209Bi", "quadrupole_coupling_size_MHz": 439, "highest_NQR_line_MHz": 73.1}, "Bi2": {"Vzz_1e21_V_per_m2": 12.7, "asymmetry": 0.4, "Vzz_axis": "along c (towards a neighbouring Pd)", "isotope": "209Bi", "quadrupole_coupling_size_MHz": 129, "highest_NQR_line_MHz": 21.3}}}, "ground_state": {"method": "r²SCAN+rVV10", "program": "our DFT code", "energy_above_hull_meV_per_atom": 29, "magnetic_order": "none"}, "notes_on_the_results": {"notes": ["In 10²¹ V/m², Vzz comes out as +0.16 (asymmetry 0.77) at Pd3. That isn't given as a value, since it changes much with the k-points.", "By Löwdin's projections, Bi1's p orbital along the axis of Vzz holds 1.23 electrons, and the two across it 1.02 each on average; Bi2's p orbital along the axis of Vzz holds 1.11 electrons, and the two across it 1.16 each on average. These counts move charge from anions to cations, so they compare only between sites with like neighbours, and to about 0.03 electron. In our tests such counts followed large changes of a gradient, but not always those of about 10%.", "The gradient at Pd1 and Pd2 is what is left of large parts that cancel. In our repeats of gradients over 0.3 × 10²¹ V/m² that passed our other checks, our DFT code's and VASP's sizes differed by over a quarter at 3 of 36 sites of Pd and 12 of 55 of Pt.", "At Ba, Pd1, Pd2 and Sn, a coarser mesh of k-points may change the gradient by up to a quarter, or by 0.04 × 10²¹ V/m² where it is small."]}, "run_times": {"this_property": ["Our DFT code, r²SCAN+rVV10 single point with electric field gradients, 2 runs (10 atoms, 800 eV cutoff): 60 s (726 k-points) and 2.2 min (1,568 k-points) on 16 vCPUs (AMD EPYC).", "Our DFT code, r²SCAN+rVV10 single point (10 atoms, 384 k-points): 60 s on 4 vCPUs (AMD EPYC).", "Together these used 56 vCPU-minutes."]}}